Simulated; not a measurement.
{"formula": "RbUO3", "space_group": "Pm-3m", "property": "altermagnetism and spin splitting", "method": {"name": "r²SCAN+U (U = 1 eV on uranium)", "program": "dft", "known_error": "Its classing of a given order agreed with a second analysis for all 137 antiferromagnets in our tests, so it is as sure as the calculated order and structure."}, "notes": ["In the calculated order, spins are opposed in all of the U–U pairs at 4.34 Å and in none at 6.13 Å. The real crystal's pattern can be another.", "The values leave out spin–orbit coupling.", "The remaining notes are on the crystal's structure and ground state.", "The moments on uranium are the spins alone, without the orbital moment, which opposes the spin and is usually as large or larger. The real moments on uranium, and their order, may be quite different, or they may vanish.", "In our tests on UO₂, CeO₂ and CeF₃, the gap in r²SCAN+U was about 1 to 3 eV too narrow (against the measured gaps in Chen and Kaltsoyannis, J. Phys. Chem. C 126, 11426, 2022; Lukens et al., Chemical Science, 2023; and Itoh et al., Journal of Luminescence, 2009).", "With spin–orbit coupling a gap in r²SCAN+U is usually too narrow, so it needn't be nearer the real one than the gap without.", "r²SCAN+U can choose the wrong magnetic order, or give one to a crystal that really has none."], "values": {"is_altermagnet": false, "largest_spin_moment_within_a_sphere_μB": 0.94}, "measured": ["Measured: ordered moment 0.2 μB (for U, low-temperature neutron powder diffraction).", "Measured: ordered moment 0.2 μB (for U, roughly, at a low temperature, by neutron diffraction, on a powder)."], "structure": {"cell": {"a": 4.336}, "sites": [["Rb", "1a", 0, 0, 0], ["U", "1b", 0.5, 0.5, 0.5], ["O", "3c", 0, 0.5, 0.5]], "relaxed_in": "r²SCAN+U (U = 1 eV on uranium)", "starting_structure": "a measured one from the Crystallography Open Database"}, "ground_state": {"method": "r²SCAN+U", "program": "dft", "energy_above_hull_meV_per_atom": 0, "magnetic_order": "antiferromagnetic"}, "notes_on_the_results": {"notes": ["It isn't an altermagnet, since a translation takes one spin's atoms to the other's, which makes the two spins' bands the same at every k-point. None of the orders that were searched is one."]}}